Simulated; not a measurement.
{"formula": "LiNbO3", "space_group": "R3c", "property": "the elastic constants, and the bulk, shear and Young's moduli, in a hybrid", "method": {"name": "small strains in a hybrid, starting from the crystal as relaxed in HSEsol", "program": "dft", "run_in": "HSEsol", "as_run": ["The DFT code strained the relaxed crystal in HSEsol. Its stresses are corrected for a coarse k-mesh by runs of r²SCAN."], "in_general": "The crystal is strained slightly along each independent direction, in the hybrid that relaxed it and its own magnetic order. Each cell's atoms are relaxed on a coarse k-mesh, and r²SCAN's change of stress on a fine one corrects for that, except in a magnetic or correlated insulator, or where a strain nearly closes r²SCAN's gap. The moduli are Hill's means at 0 K. The DFT code relaxes the crystal and each strained cell's atoms, and gives the stresses. Our own scripts combine them and fit the constants."}, "notes": ["The DFT code strained the relaxed crystal in HSEsol. Its stresses are corrected for a coarse k-mesh by runs of r²SCAN."], "structure": {"cell": {"a": 5.095, "c": 13.721}, "sites": [["Li", "6a", 0, 0, 0], ["Nb", "6a", 0, 0, 0.2178], ["O", "18b", 0.0468, 0.344, 0.2817]], "relaxed_in": "HSEsol", "starting_structure": "a measured one from the Crystallography Open Database"}, "values": {"bulk_modulus_in_GPa": 124, "shear_modulus_in_GPa": 74, "Young's_modulus_in_GPa": 184}, "notes_on_the_results": {"notes": ["Elastic constants in GPa (atoms relaxed under strains of about 1%, x along a and y in the plane of a and b): C₁₁ = 219, C₁₂ = 63.1, C₁₃ = 74.0, C₃₃ = 258, C₄₄ = 66.6, C₁₄ = 9.0.", "A polycrystal, by Hill's mean: bulk modulus 124 GPa, shear modulus 73.6 GPa, Young's modulus 184 GPa, Poisson's ratio 0.25.", "Held at the hybrid's lattice and not its own, and with its atoms relaxed, r²SCAN gives a bulk modulus of 134 GPa and a shear modulus of 74.3 GPa."]}, "run_times": {"this_calculation": ["r²SCAN relaxation in a fixed cell for the elastic constants (10 atoms, 6×6×6 k-mesh, 7 steps): 31 s on 4 vCPUs (AMD EPYC).", "r²SCAN relaxation in a fixed cell for the elastic constants, 4 runs (10 atoms, 6×6×6 k-mesh): from 26 s (7 steps) to 44 s (8 steps) on 16 vCPUs, summing to 2.4 min.", "HSEsol relaxation in a fixed cell for the elastic constants, 4 runs (10 atoms, 3×3×3 k-mesh): from 34 s to 2.0 min (both of those: 6 steps) on 16 vCPUs, summing to 4.9 min.", "r²SCAN single point for the elastic constants, 8 runs (10 atoms): from 7 s (3×3×3 k-mesh) to 19 s (6×6×6 k-mesh) on 4 vCPUs (AMD EPYC), summing to 1.7 min.", "Together these used 2.1 vCPU-hours."]}}